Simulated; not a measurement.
{"formula": "Ru2MnSi", "space_group": "Fm-3m", "property": "relaxed structure and ground state", "method": {"name": "r²SCANh", "program": "dft", "in_general": "The crystal is relaxed with density functional theory in a plane-wave PAW code, using r²SCANh, a hybrid of r²SCAN with a tenth of exact exchange, with spin. DFT starts from a learned potential's guess (PET-MAD or PET-OMat) where that lies near the starting structure, and from the starting structure too where the guess goes far. A few collinear magnetic orders are tried wherever a moment survives, and the relaxation keeps the starting symmetry unless such an order lowers it. All this is at 0 K, for perfectly ordered crystals, without zero-point energy, spin–orbit coupling, a Hubbard U or long-range dispersion forces. Here r²SCAN relaxes each crystal first and searches its magnetic orders. r²SCANh then relaxes it again on a coarser k-mesh, and its energy is corrected to the usual mesh by the change that r²SCAN shows between the two. That leaves an error of about 2 meV per atom in an insulator, and up to 20 in a metal. Where both functionals give a crystal no moments and a gap of over 0.15 eV, and r²SCAN shows that the coarser mesh displaces its structure, that is corrected in the same way.", "caveats": ["In a magnetic alloy or element, r²SCANh has several states of the d orbitals, and one of lower symmetry may lie below this one. In our tests in HSE06 one did in four of eight such metals, by 0.04 to 0.21 eV per atom. Opposed spins can themselves lower the symmetry and reach such a state, so the difference between the two orders may be off by as much."]}, "notes": ["In a magnetic alloy or element, r²SCANh has several states of the d orbitals, and one of lower symmetry may lie below this one. In our tests in HSE06 one did in four of eight such metals, by 0.04 to 0.21 eV per atom. Opposed spins can themselves lower the symmetry and reach such a state, so the difference between the two orders may be off by as much.", "r²SCANh began from r²SCAN's result, and ran on a coarser k-mesh. Its energy is corrected to the usual mesh by the change that r²SCAN shows between the two, which in a metal leaves it uncertain by 5 to 20 meV per atom."], "values": {"volume_Å3_per_atom": 12.7, "density_g_per_cm3": 9.32, "formation_energy_eV_per_atom": -0.615, "band_gap_eV": 0.0, "magnetic_order": "antiferromagnetic", "net_spin_moment_μB_per_formula_unit": 0.0, "largest_atomic_spin_moment_μB": 3.55}, "structure": {"cell": {"a": 5.878}, "sites": [["Ru", "8c", 0.25, 0.25, 0.25], ["Mn", "4a", 0, 0, 0], ["Si", "4b", 0.5, 0.5, 0.5]], "relaxed_in": "r²SCANh", "starting_structure": "a calculated one from the Materials Cloud three-dimensional crystals database, as copied in the data set Massive Atomic Diversity", "before_relaxation": {"space_group": "Fm-3m", "cell": {"a": 5.844}, "sites": [["Ru", "8c", 0.25, 0.25, 0.25], ["Mn", "4a", 0, 0, 0], ["Si", "4b", 0.5, 0.5, 0.5]]}}, "notes_on_the_results": {"notes": ["Relaxed Ru₂MnSi: space group Fm-3m, 4 atoms in the primitive cell, 12.70 Å³ per atom, 9.32 g/cm³", "Neighbours: Ru has 4 Mn at 2.55 Å, 4 Si at 2.55 Å and 6 Ru at 2.94 Å. Mn has 8 Ru at 2.55 Å and 6 Si at 2.94 Å. Si has 8 Ru at 2.55 Å and 6 Mn at 2.94 Å.", "Formation energy: −0.615 eV per atom, from hcp Ru (space group P6_3/mmc), antiferromagnetic δ-Mn (space group Im-3m, not its usual form) and Si (space group Fd-3m).", "Magnetism: antiferromagnetic, with no net moment. Spins are opposed in half of the Mn–Mn pairs at 4.16 Å and in all at 5.88 Å. The spins form alternating (111) layers, 3.4 Å apart. The moments within atomic spheres, whose radii are about 0.4 of each atom's shortest bond and so grow with it, are Ru ±0.06, Mn ±3.55 μB. r²SCAN searched the magnetic orders from four collinear starts, and its best with opposed spins was then relaxed in r²SCANh, as were parallel spins. In r²SCANh it lies 140 meV per Mn below them, give or take 80 on these k-meshes. In r²SCAN itself, the best order with opposed spins lies 79 meV per Mn below parallel spins.", "r²SCAN had relaxed the crystal to 12.72 Å³ per atom.", "Band gap (r²SCANh): none, so it is a metal."]}, "run_times": {"this_calculation": ["r²SCAN single point, 12 runs (spin-polarised): from 3 s (4 atoms, 6×6×6 k-mesh) to 12 s (16 atoms, 216 k-points, light settings) on 4 vCPUs (AMD EPYC), summing to 81 s.", "r²SCAN relaxation, 2 runs (4 atoms, spin-polarised): 9 s (9×9×9 k-mesh, 4 steps) and 9 s (16×16×16 k-mesh, 3 steps) on 4 vCPUs.", "r²SCAN relaxation (8 atoms, 392 k-points, spin-polarised, 4 steps): 6 s on 16 vCPUs (AMD EPYC).", "r²SCANh single point, 4 runs (spin-polarised): from 28 s (4 atoms, 8×8×8 k-mesh) to 2.3 min (8 atoms, 256 k-points) on 16 vCPUs, summing to 5.6 min.", "r²SCANh relaxation, 2 runs (spin-polarised, 4 steps): 2.2 min (4 atoms, 8×8×8 k-mesh) and 5.7 min (8 atoms, 256 k-points) on 16 vCPUs (Intel Xeon).", "Together these used 3.7 vCPU-hours."]}}